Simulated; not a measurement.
{"formula": "CsMo2O2(PO4)(P2O7)", "space_group": "P2/c", "property": "lattice thermal conductivity", "of": {"temperature_K": 300}, "method": {"name": "the phonons' Boltzmann equation by relaxation times, with three-phonon and isotope scattering but none by spins, and wave-like tunnelling between branches, on forces from r²SCAN+U", "program": "The DFT code and phono3py 4.13, with our own scripts for the force constants", "known_error": "In our tests near 300 K, some in PBEsol, crystals that were too anharmonic for this method or had imaginary modes came out at 0.3 to 4 times the measured value."}, "notes": ["The crystal is taken as perfectly ordered, and any mixing of its elements on one kind of site, as in a solid solution, would usually lower the conductivity, and greatly if their masses differ widely.", "The forces are those of the antiferromagnetic state that was calculated, at 0 K. Heat that the spins carry is left out, and so is their scattering of phonons. That scattering would lower the lattice's part, above all where the spins are disordered. In our test at 300 K, MnF₂, MnO and MnTe, and NiO and Fe₂O₃ with a U, came out at 0.7 to 1.4 times their measured conductivities, but Cr₂O₃ at 3.4 times.", "An element's sites are numbered in the order in which the structure lists them.", "Wavevectors q are in the reciprocal axes of the conventional cell.", "The remaining notes are on the crystal's structure and ground state.", "The gap in r²SCAN+U may be too narrow, but a U on Mo or W can also open a gap in a crystal that is really a metal.", "r²SCAN+U can choose the wrong magnetic order, or give one to a crystal that really has none.", "A U can give moments to a compound with one d electron that really has none, as it does the metal SrVO₃, and VO₂, whose ions really pair."], "caution": "Some of these results are doubtful; see the notes after them.", "values": {"conductivity_W_per_m_K": null}, "structure": {"cell": {"a": 7.66, "b": 8.481, "c": 9.033, "beta": 101.32}, "sites": [["Cs", "2e", 0, 0.2016, 0.25], ["Mo", "4g", 0.2842, 0.2339, 0.9309], ["P", "2f", 0.5, 0.0462, 0.25], ["P", "4g", 0.3501, 0.4394, 0.6355], ["O", "2f", 0.5, 0.4649, 0.25], ["O", "4g", 0.0784, 0.1601, 0.9146], ["O", "4g", 0.2372, 0.3562, 0.7329], ["O", "4g", 0.2369, 0.4385, 0.0377], ["O", "4g", 0.3735, 0.1513, 0.14], ["O", "4g", 0.384, 0.0516, 0.8342], ["O", "4g", 0.4457, 0.3277, 0.5483]], "relaxed_in": "r²SCAN+U (U = 2.7 eV on Mo)", "starting_structure": "a calculated one from the Materials Project"}, "ground_state": {"method": "r²SCAN+U", "program": "dft", "energy_above_hull_meV_per_atom": 0, "magnetic_order": "antiferromagnetic"}, "notes_on_the_results": {"notes": ["The conductivity isn't settled, since the fitted force constants give imaginary phonons, among them one of 21i cm⁻¹ at q = (0, 1/2, 0) (in the Brillouin zone of P2/c), with 69% of its kinetic energy on O (27% on O6 and 13% on O2) and 11% on Mo, so the crystal may be unstable at 0 K in this method, though the error from the fit or the k-points can be as large in a soft mode.", "With the imaginary modes simply left out, phono3py gives 0.80 W/(m K) at 300 K, as a mean over directions, with principal values from 0.32 to 1.3. That is by relaxation times and tunnelling, and without four-phonon scattering. It may be far off, and counts as no value. In our test in DFT, five real crystals with modes of up to 110i cm⁻¹ came out at 0.3 to 1.9 times their measured conductivities.", "Its harmonic spectrum, by frozen waves, leaves it unsettled whether any mode is imaginary. The lowest came out at 7i cm⁻¹ at q = (0, 1/2, 0)."]}, "run_times": {"this_property": ["Drawing of randomly displaced supercells: 6 s on 4 vCPUs (AMD EPYC).", "r²SCAN+U single point, 74 runs (spin-polarised): from 23 s (190 atoms, 1 k-point) to 3.5 min (190 atoms, 4 k-points) on 16 vCPUs, summing to 97 min.", "PBEsol+U single point, 3 runs (38 atoms, spin-polarised): from 28 s (3×3×3 k-mesh) to 88 s (72 k-points) on 16 vCPUs (Intel Xeon), summing to 2.5 min.", "PBEsol+U search for the lowest filling of the orbitals (38 atoms, 6 k-points, spin-polarised, light settings): 1.9 min on 4 vCPUs (Intel Xeon).", "PBEsol+U relaxation (38 atoms, 3×3×3 k-mesh, spin-polarised, 8 steps): 42 s on 16 vCPUs (AMD EPYC).", "PBEsol+U single point with band energies, 2 runs (38 atoms, 72 k-points, spin-polarised): 96 s (bands at 40 k-points) and 2.8 min (bands at 69 k-points) on 16 vCPUs (Intel Xeon).", "PBEsol+U DFPT permittivity and Born charges with their ground state (38 atoms, 36 k-points, further k-points of its own for the field's response, spin-polarised): 3.1 min on 16 vCPUs (Intel Xeon).", "phono3py, harmonic phonons, after a fit of force constants to given forces (38 atoms, 125 q-points): 7.0 min on 16 vCPUs (Intel Xeon).", "phono3py, phonon Boltzmann transport by relaxation times with three-phonon scattering, after a fit of force constants to given forces (38 atoms, 125 q-points): 10 min on 16 vCPUs (AMD EPYC).", "Together these used 34 vCPU-hours."]}}